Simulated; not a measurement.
{"material": "I4/mmm WSi₂(001) on I4₁/amd YSi₂(001)", "family": "joints between two conductors", "design": {"substrate": "YSi2", "film": "WSi2", "fit": 1}, "method": "One abrupt interface between two stoichiometric slabs in vacuum, at 0 K, with the film strained to the substrate. Indices are on the axes of each space group's standard setting. Each crystal was relaxed beforehand in r²SCAN+rVV10 in VASP. The learned potential PET-MAD ranked its faces and endings, and with D3 chose the arrangement, and but for magnetic metals and some other magnets set the film's thinning and inner displacements and each slab's far face, which DFT holds as they are. r²SCAN+rVV10 in our DFT code (PAW, 480 eV, dipole correction) relaxed up to 6 Å on each side of the interface, and the same atoms of each slab alone, for up to three pairs of endings. The values are those of the pair with the highest work of separation less the cost of its two cuts, which is the potential's less what the bare slabs gain in DFT.", "check_against_measurements": {"summary": "The works were compared with published values for 30 pairs. The 6 pairs of solid elements, whose values rest on estimated surface energies, were 0.27 J/m² off (root mean square), but the 24 of a metal on a carbide, nitride or boride, mostly measured as liquid drops and then raised by 28% (the median by which the solid metals' calculated surface energies exceed their liquids' measured surface tensions), were 1.3 J/m² too high on average, and their differences hardly beat predicting none (1.15 against 1.26 J/m²). The work functions of 41 faces, nearly all of elements, were 0.31 eV off, and 0.11 eV too low on average. Works between other compounds, and the distance, are unchecked. About a fifth of the library was added after this comparison: most of its magnets, ordered alloys and semimetals, every crystal of over 24 atoms, and those with Pr, Nd or a noble gas.", "properties": {"work of separation": {"bar": "missed, with an error in a change of 1.18 J/m², against a bar of 0.45 and 1.44 for predicting no change", "least_change_taken_as_resolved": "1.45 J/m²"}, "contact potential": {"bar": "missed, with an error in a change of 0.41 eV, against a bar of 0.30 and 0.82 for predicting no change", "least_change_taken_as_resolved": "0.45 eV"}}}, "warnings": ["Nothing tests how far the two crystals would react in time, or whether this interface could be grown. Other faces, endings or oxygen contents can give very different values."], "caution": "Some of these results are doubtful; see the notes after them.", "substrate": {"formula": "YSi2", "space_group": "I4_1/amd", "lattice_lengths_A": [3.953, 3.953, 14.593], "face": "(001)", "cells_in_the_ending": 1, "outer_planes_before_relaxing": "Si, Y at 1.2 Å, Si at 2.4 Å", "on_the_relaxed_bare_face": "each element's outermost atom lies at a depth of 0.0 Å for Si and 1.1 Å for Y", "bare_work_function_eV": 4.53}, "film": {"formula": "WSi2", "space_group": "I4/mmm", "lattice_lengths_A": [3.204, 3.204, 7.795], "face": "(001)", "cells_in_the_ending": 1, "outer_planes_before_relaxing": "Si, W at 1.3 Å, Si at 2.6 Å", "on_the_relaxed_bare_face": "each element's outermost atom lies at a depth of 0.0 Å for Si and 1.3 Å for W", "note": "The lattice lengths are the unstrained crystal's, and the bare levels the strained film's.", "bare_work_function_eV": 4.65}, "fit": "8 cells of WSi₂(001) on 5 of YSi₂(001), with [1-10] along [2-10], in 78.1 Å² and 132 atoms; the film is strained by −2.5% and −2.5% in the plane and +1.0% along its normal", "values": {"work_of_separation_J_per_m2": 2.58, "shortest_distance_across_A": 2.28, "contact_potential_eV": 0.12}, "standard_errors": {}, "definitions": {"work_of_separation_J_per_m2": "The energy to part the interface into two relaxed slabs, with the film still strained.", "shortest_distance_across_A": "The shortest distance between an atom of the substrate and one of the film.", "contact_potential_eV": "The film's work function less the substrate's, on the bare faces that join."}, "search": ["the learned potential PET-MAD, with D3's dispersion, relaxed 32 placings, and has a work of separation of 2.24 J/m² for this one", "YSi₂ ends, before relaxing and in one cell of its face, in Si, Y at 1.2 Å, Si at 2.4 Å", "WSi₂ ends, before relaxing and in one cell of its face, in Si, W at 1.3 Å, Si at 2.6 Å"], "other_endings": [], "bonding": "shortest distance across 2.28 Å (Si–Si, the film's atom first); contacts within 1.17 times their covalent radii and 0.7 Å of both atoms' shortest: Si–Si 17.9 per nm² at 2.28–2.58 Å, W–Si 6.4 per nm² at 2.55–2.66 Å, Si–Y 5.1 per nm² at 3.04–3.15 Å", "structure": {"cell_A": [[3.953, 7.905, 0.0], [-7.905, 3.953, 0.0], [0.0, 0.0, 38.4]], "symbols": "Si Y Si Si Y Si Si Y Si Si Y Si Si Y Si Si Y Si Si Y Si Si Y Si Si Y Si Si Y Si Si Y Si Si Y Si Si Y Si Si Y Si Si Y Si Si Y Si Si Y Si Si Y Si Si Y Si Si Y Si Si W Si Si W Si Si W Si Si W Si Si W Si Si W Si Si W Si Si W Si Si W Si Si W Si Si W Si Si W Si Si W Si Si W Si Si W Si Si W Si Si W Si Si W Si Si W Si Si W Si Si W Si Si W Si Si W Si Si W Si", "substrate_atoms": 60, "positions_from_the_learned_potential_A": [[-1.97, 3.95, 6.58], [-3.95, 5.93, 7.68], [-1.97, 3.95, 8.87], [-1.97, 5.93, 10.12], [-3.95, 3.95, 11.31], [-1.98, 5.93, 12.43], [-3.95, 5.93, 13.68], [-1.98, 3.96, 14.84], [-3.99, 5.93, 16.04], [-3.97, 3.96, 17.35], [-2.02, 5.97, 18.29], [0.15, 8.57, 19.99], [-1.97, 7.9, 6.58], [-3.95, 9.88, 7.68], [-1.97, 7.9, 8.87], [-1.97, 9.88, 10.12], [-3.95, 7.9, 11.31], [-1.98, 9.88, 12.43], [-3.95, 9.88, 13.68], [-1.99, 7.91, 14.84], [-4.03, 9.94, 16.02], [-4.13, 7.96, 17.23], [-1.94, 9.79, 18.24], [-4.16, 3.83, 19.94], [-5.93, 3.95, 6.58], [0.0, 1.97, 7.68], [-5.93, 3.95, 8.87], [-5.93, 5.93, 10.12], [-3.95, 11.86, 11.31], [-5.93, 5.93, 12.43], [0.0, 1.98, 13.68], [-5.91, 3.94, 14.86], [0.03, 1.9, 16.01], [3.91, 7.86, 17.45], [-5.98, 5.86, 18.47], [-3.82, 7.75, 19.56], [-5.93, 7.9, 6.58], [0.0, 5.93, 7.68], [-5.93, 7.9, 8.87], [1.98, 5.93, 10.12], [-0.0, 3.95, 11.31], [1.98, 5.93, 12.43], [0.0, 5.93, 13.68], [-5.92, 7.9, 14.74], [0.06, 5.97, 15.98], [0.15, 3.96, 17.14], [1.92, 6.0, 18.94], [-3.51, 11.4, 19.99], [1.98, 7.9, 6.58], [0.0, 9.88, 7.68], [1.98, 7.9, 8.87], [-1.97, 1.97, 10.12], [-0.0, 7.9, 11.31], [-1.98, 1.98, 12.43], [-3.95, 1.98, 13.68], [1.97, 7.92, 14.8], [0.02, 9.86, 16.02], [0.07, 7.85, 17.36], [-1.98, 2.02, 18.26], [-0.33, 3.95, 19.39], [0.57, 3.95, 31.82], [-1.41, 4.94, 30.47], [0.57, 3.95, 29.23], [-1.41, 4.94, 27.91], [0.57, 3.96, 26.59], [-1.41, 4.94, 25.29], [0.57, 3.95, 23.99], [-1.4, 4.93, 22.7], [0.69, 3.95, 21.42], [2.55, 7.91, 31.82], [0.57, 8.9, 30.47], [2.55, 7.91, 29.23], [0.57, 8.9, 27.91], [2.55, 7.91, 26.59], [0.56, 8.9, 25.29], [2.54, 7.91, 23.96], [0.55, 8.89, 22.68], [2.47, 7.93, 21.31], [-6.34, 4.94, 31.82], [-0.42, 1.98, 30.47], [-6.35, 4.94, 29.23], [-0.42, 1.98, 27.91], [-6.35, 4.94, 26.59], [-0.42, 1.97, 25.29], [-6.34, 4.94, 23.98], [-0.43, 1.98, 22.72], [-6.33, 5.03, 21.37], [-3.38, 5.93, 31.82], [-5.36, 6.92, 30.47], [-3.38, 5.93, 29.23], [-5.36, 6.92, 27.91], [-3.38, 5.93, 26.59], [-5.35, 6.91, 25.29], [-3.37, 5.92, 23.96], [-5.34, 6.91, 22.73], [-3.36, 5.91, 21.28], [-4.37, 8.9, 31.82], [1.56, 5.93, 30.47], [-4.37, 8.89, 29.23], [1.56, 5.93, 27.91], [-4.37, 8.9, 26.59], [1.56, 5.94, 25.29], [-4.36, 8.9, 23.99], [1.58, 5.94, 22.68], [-4.4, 8.96, 21.43], [-1.4, 9.88, 31.82], [-3.38, 10.87, 30.47], [-1.4, 9.88, 29.23], [-3.38, 10.87, 27.91], [-1.41, 9.88, 26.59], [-3.38, 10.88, 25.3], [-1.41, 9.89, 23.95], [-3.38, 10.9, 22.69], [-1.48, 9.9, 21.28], [-2.39, 2.97, 31.82], [-4.37, 3.95, 30.47], [-2.39, 2.97, 29.23], [-4.37, 3.95, 27.91], [-2.39, 2.97, 26.59], [-4.37, 3.95, 25.29], [-2.41, 2.96, 23.96], [-4.36, 3.94, 22.65], [-2.32, 2.94, 21.28], [-0.41, 6.92, 31.82], [-2.39, 7.91, 30.47], [-0.42, 6.92, 29.23], [-2.39, 7.91, 27.91], [-0.42, 6.92, 26.59], [-2.39, 7.91, 25.28], [-0.42, 6.92, 23.96], [-2.41, 7.91, 22.71], [-0.4, 6.78, 21.33]], "relaxed_positions_A": [[-1.97, 3.95, 6.58], [-3.95, 5.93, 7.68], [-1.97, 3.95, 8.87], [-1.97, 5.93, 10.12], [-3.95, 3.95, 11.31], [-1.98, 5.93, 12.43], [-3.95, 5.93, 13.68], [-1.97, 3.98, 14.82], [-4.06, 5.99, 16.02], [-3.99, 4.03, 17.33], [-2.02, 6.03, 18.05], [0.4, 8.6, 20.05], [-1.97, 7.9, 6.58], [-3.95, 9.88, 7.68], [-1.97, 7.9, 8.87], [-1.97, 9.88, 10.12], [-3.95, 7.9, 11.31], [-1.98, 9.88, 12.43], [-3.95, 9.88, 13.68], [-2.0, 7.92, 14.84], [-4.05, 9.95, 16.09], [-4.1, 7.99, 17.37], [-1.86, 9.82, 18.15], [-4.45, 3.82, 20.0], [-5.93, 3.95, 6.58], [0.0, 1.97, 7.68], [-5.93, 3.95, 8.87], [-5.93, 5.93, 10.12], [-3.95, 11.86, 11.31], [-5.93, 5.93, 12.43], [0.0, 1.98, 13.68], [-5.94, 3.95, 14.85], [0.06, 2.01, 16.06], [3.94, 7.95, 17.47], [-5.95, 5.93, 18.53], [-2.57, 7.84, 20.13], [-5.93, 7.9, 6.58], [0.0, 5.93, 7.68], [-5.93, 7.9, 8.87], [1.98, 5.93, 10.12], [0.0, 3.95, 11.31], [1.98, 5.93, 12.43], [0.0, 5.93, 13.68], [-5.93, 7.91, 14.77], [0.09, 5.92, 16.0], [0.11, 4.01, 17.38], [1.93, 6.12, 18.75], [-3.5, 10.86, 20.15], [1.98, 7.9, 6.58], [0.0, 9.88, 7.68], [1.98, 7.9, 8.87], [-1.97, 1.97, 10.12], [0.0, 7.9, 11.31], [-1.98, 1.98, 12.43], [-3.95, 1.98, 13.68], [1.99, 7.94, 14.81], [0.04, 9.96, 16.01], [0.09, 7.92, 17.24], [-1.98, 2.15, 18.23], [-1.08, 4.4, 20.07], [0.54, 3.77, 31.87], [-1.43, 4.76, 30.53], [0.54, 3.77, 29.28], [-1.44, 4.76, 27.96], [0.54, 3.77, 26.65], [-1.43, 4.76, 25.31], [0.54, 3.77, 23.99], [-1.43, 4.73, 22.67], [0.71, 3.73, 21.32], [2.52, 7.72, 31.87], [0.54, 8.71, 30.53], [2.52, 7.72, 29.28], [0.54, 8.71, 27.96], [2.52, 7.72, 26.65], [0.54, 8.71, 25.32], [2.51, 7.73, 24.01], [0.5, 8.71, 22.71], [2.47, 7.75, 21.33], [-6.37, 4.76, 31.87], [-0.45, 1.79, 30.53], [-6.38, 4.76, 29.28], [-0.45, 1.79, 27.96], [-6.38, 4.76, 26.65], [-0.44, 1.8, 25.31], [-6.36, 4.76, 24.0], [-0.44, 1.79, 22.75], [-6.4, 4.84, 21.33], [-3.41, 5.75, 31.87], [-5.39, 6.74, 30.53], [-3.41, 5.75, 29.28], [-5.39, 6.74, 27.96], [-3.41, 5.75, 26.65], [-5.38, 6.74, 25.31], [-3.39, 5.74, 23.98], [-5.37, 6.72, 22.71], [-3.42, 5.76, 21.23], [-4.4, 8.71, 31.87], [1.53, 5.75, 30.53], [-4.4, 8.71, 29.28], [1.53, 5.75, 27.96], [-4.4, 8.71, 26.65], [1.52, 5.75, 25.31], [-4.4, 8.71, 23.99], [1.52, 5.77, 22.72], [-4.52, 8.75, 21.31], [-1.43, 9.7, 31.87], [-3.41, 10.69, 30.53], [-1.43, 9.7, 29.28], [-3.41, 10.69, 27.96], [-1.44, 9.7, 26.65], [-3.42, 10.69, 25.32], [-1.44, 9.71, 24.0], [-3.41, 10.7, 22.73], [-1.48, 9.73, 21.27], [-2.42, 2.78, 31.87], [-4.4, 3.77, 30.53], [-2.42, 2.78, 29.28], [-4.4, 3.77, 27.96], [-2.42, 2.78, 26.65], [-4.39, 3.78, 25.31], [-2.43, 2.77, 23.99], [-4.38, 3.77, 22.64], [-2.33, 2.67, 21.26], [-0.44, 6.74, 31.87], [-2.42, 7.72, 30.53], [-0.45, 6.73, 29.28], [-2.42, 7.72, 27.96], [-0.45, 6.74, 26.65], [-2.43, 7.73, 25.31], [-0.47, 6.73, 23.99], [-2.43, 7.74, 22.68], [-0.41, 6.65, 21.25]], "largest_force_eV_per_A": 0.056}, "notes_on_the_results": {"warnings": ["The joined cell has rearranged, moving an atom of Si in YSi₂ by 1.4 Å, and another search could end elsewhere."]}, "run_times": ["structure search with the learned potential PET-MAD and D3 (132 atoms): 171 s on 16 vCPUs (AMD EPYC).", "r²SCAN+rVV10 relaxation of a slab in our DFT code, 3 runs (60 to 132 atoms): 27 to 287 s each on 16 vCPUs (AMD EPYC).", "r²SCAN+rVV10 single point of a slab in our DFT code, 3 runs (60 to 132 atoms): 37 to 139 s each on 16 vCPUs (AMD EPYC, Intel Xeon)."]}